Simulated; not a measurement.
{"formula": "Mg5IrPt4", "space_group": "P4/mmm", "property": "relaxed structure and formation energy", "method": {"name": "r²SCAN", "program": "our DFT code", "known_error": "On alloys and other crystals with few anions or none in our tests, it missed measured formation enthalpies by 0.05 eV per atom and volumes by 1.5% on average. Its competing phases and elements may have used any of our builds. Put on one zero, their energies agreed within 0.13 meV per atom in nine of ten, but about one magnetic run in fifty ended in another state."}, "notes": ["A learned potential took the relaxation's first steps, and DFT finished it. No distortion of lower symmetry was looked for, except any that an order of spins or orbitals brings, so the crystal may be unstable against one.", "The values with spin–orbit coupling rest on a further run, with no atom moved. All the others leave it out. In our tests on six compounds, our DFT code and VASP differed by 0.01 eV per atom on average in the coupling's effect on the formation energy.", "The hull is built from a list of measured and predicted phases of these elements, in the same method. Most of those were relaxed by a learned potential and then loosely by DFT, which in a few left the potential's cell as it was.", "In our tests the cohesive energies of 22 transition metals missed by 0.4 eV per atom on average, and a compound carries its elements' errors in proportion.", "The states at the Fermi level are averaged over about 0.1 eV.", "A label such as Mg1 counts that element's sites, in the structure's order.", "The formation energy is relative to hcp Mg, fcc Ir and fcc Pt.", "Our list of phases has no other structure of this formula, so none was compared."], "values": {"formation_energy_eV_per_atom": -0.783, "energy_above_hull_meV_per_atom": 26, "cohesive_energy_eV_per_atom": 4.62, "band_gap_eV": 0.0, "states_at_fermi_level_per_eV_per_atom": 0.3, "unenhanced_sommerfeld_coefficient_mJ_per_K2_per_mol_of_atoms": 0.71, "density_g_per_cm3": 11.91, "volume_Å3_per_atom": 15.26, "magnetic_order": "none", "formation_energy_with_spin_orbit_eV_per_atom": -0.745, "band_gap_with_spin_orbit_eV": 0.0, "states_at_fermi_level_with_spin_orbit_per_eV_per_atom": 0.31, "dimensions_of_bonding": 3, "is_polar": false, "nearest_neighbours_Å": {"Mg–Ir": 2.67, "Mg–Pt": 2.7}, "neighbours": {"Mg1": "8 Pt at 2.71 Å and 6 Mg (2 at 3.08 and 4 at 3.16 Å)", "Mg2": "8 Pt (4 at 2.70 and 4 at 2.72 Å) and 6 Mg (1 at 3.08, 1 at 3.09 and 4 at 3.16 Å)", "Mg3": "4 Ir at 2.67 Å, 4 Pt at 2.73 Å and 6 Mg (1 at 2.94, 1 at 3.09 and 4 at 3.16 Å)", "Ir": "8 Mg at 2.67 Å and 2 Pt at 3.03 Å", "Pt1": "8 Mg (4 at 2.71 and 4 at 2.72 Å) and 6 Pt (1 at 3.06, 1 at 3.07 and 4 at 3.16 Å)", "Pt2": "8 Mg (4 at 2.70 and 4 at 2.73 Å), 1 Ir at 3.03 Å and 5 Pt (1 at 3.06 and 4 at 3.16 Å)"}, "shortest_distances_of_other_pairs_Å": {"Ir–Ir": 3.16}, "lowest_mixture_of_other_formulas": [{"formula": "MgPt", "space_group": "P4/mmm", "share_of_atoms": 0.8, "formation_energy_eV_per_atom": -0.912, "structure_is_by_analogy": true}, {"formula": "MgIr", "space_group": "Cmce", "share_of_atoms": 0.2, "formation_energy_eV_per_atom": -0.401, "structure_is_from": "the Materials Project"}], "energy_above_that_mixture_meV_per_atom": 26}, "structure": {"cell": {"a": 3.162, "c": 15.259}, "sites": [["Mg", "1a", 0, 0, 0], ["Mg", "2g", 0, 0, 0.2015], ["Mg", "2g", 0, 0, 0.4038], ["Ir", "1d", 0.5, 0.5, 0.5], ["Pt", "2h", 0.5, 0.5, 0.1004], ["Pt", "2h", 0.5, 0.5, 0.3012]], "relaxed_in": "r²SCAN", "before_relaxation": {"source": "a calculated one from the Alexandria database", "space_group": "P4/mmm", "cell": {"a": 3.207, "c": 15.274}, "sites": [["Mg", "1a", 0, 0, 0], ["Mg", "2g", 0, 0, 0.201], ["Mg", "2g", 0, 0, 0.4039], ["Ir", "1d", 0.5, 0.5, 0.5], ["Pt", "2h", 0.5, 0.5, 0.1003], ["Pt", "2h", 0.5, 0.5, 0.3009]]}}, "notes_on_the_results": {"notes": ["No lower state came from starting with parallel spins. The first, coarse run had moments, which died in the relaxation."]}, "run_times": {"relaxation_and_ground_state": ["The learned potential PET-MAD, first guess at the structure, which DFT may not use (10 atoms): 12 s on 4 vCPUs (AMD EPYC).", "Our DFT code, r²SCAN single point, 5 runs (10 atoms): from 9 s (256 k-points, light settings) to 16 s (256 k-points, spin-polarised, light settings) on 4 vCPUs (AMD EPYC), summing to 71 s.", "Our DFT code, r²SCAN relaxation, 3 runs (10 atoms, 5 steps): from 13 s (576 k-points) to 16 s (288 k-points, spin-polarised) on 16 vCPUs (AMD EPYC), summing to 43 s.", "Our DFT code, r²SCAN single point with band energies (10 atoms, 324 k-points, bands at 162 k-points): 7 s on 16 vCPUs (AMD EPYC).", "Our DFT code, r²SCAN single point with density of states (10 atoms, 162 k-points, 1,296-point k-mesh for the density of states): 15 s on 4 vCPUs (AMD EPYC).", "Our DFT code, r²SCAN+SOC single point with density of states (10 atoms, 162 k-points, 1,296-point k-mesh for the density of states): 23 s on 16 vCPUs (AMD EPYC).", "Together these used 26 vCPU-minutes."]}}